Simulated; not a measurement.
{"formula": "AlSiAsSe", "space_group": "P3m1", "property": "phonon spectrum", "method": {"name": "harmonic phonons by finite displacements in r²SCAN+rVV10", "program": "The DFT code for the forces and phonopy 4.13 for the interpolation, with our own scripts for the force constants and sums", "known_error": "In our tests of r²SCAN on insulators without moments, the highest optical frequency at Γ, without any longitudinal shift, was typically 1.3% from the measured one (91 crystals) and the entropy at 298 K 1.2% (62), with nine in ten within about 6 and 4%, but one soft polar mode was 30% too low."}, "notes": ["The force constants are from frozen waves at 8 distinct wavevectors, on a superlattice that is at least 14 Å across.", "The LO–TO splitting is from Born charges and ε∞ found by perturbation theory with r²SCAN.", "The optical frequencies at Γ are without the shift of the longitudinal modes.", "The sums over the modes are given whether or not the crystal survives to each temperature, and leave out anharmonicity and thermal expansion.", "An instability between the calculated wavevectors could be missed, as could a weak one to a uniform strain.", "The Debye temperature is that of a Debye spectrum with the same mean frequency, and can lie far from the usual one, which rests on the sound waves.", "The dispersion's lines are in the reciprocal axes of the conventional cell, and run from Γ up to the wave that doubles the primitive cell. A point with * is interpolated, which is least sure for the lowest branches, and can make a real mode imaginary. At ζ = 0 the longitudinal modes have their shift for that direction.", "The remaining notes are on the crystal's structure and ground state.", "The gap in r²SCAN+rVV10 is typically 20 to 30% too narrow, by our tests."], "structure": {"cell": {"a": 3.718, "c": 8.024}, "sites": [["Al", "1a", 0, 0, 0], ["Si", "1a", 0, 0, 0.3026], ["As", "1b", "1/3", "2/3", 0.4363], ["Se", "1c", "2/3", "1/3", 0.8591]], "relaxed_in": "r²SCAN+rVV10", "starting_structure": "a calculated one from the Alexandria database"}, "values": {"has_imaginary_modes": false, "highest_frequency_cm-1": 503, "optical_frequencies_at_gamma_cm-1": [69, 69, 144, 312, 312, 345, 369, 369, 500], "highest_longitudinal_frequency_at_gamma_cm-1": 503, "frequencies_at_zone_boundary_cm-1": {"A": [19, 19, 38, 68, 68, 139, 312, 312, 350, 369, 369, 503], "L": [63, 86, 116, 119, 141, 192, 296, 302, 344, 369, 386, 487], "M": [70, 90, 115, 115, 139, 192, 296, 302, 344, 369, 382, 488]}, "dispersion_cm-1": {"(ζ, 0, 0)": {"ζ = 0": [0, 0, 0, 69, 69, 144, 312, 332, 345, 369, 377, 500], "ζ = 1/8*": [25, 41, 70, 81, 102, 141, 310, 320, 349, 363, 376, 495], "ζ = 1/4": [57, 72, 102, 103, 142, 151, 291, 305, 351, 364, 375, 488], "ζ = 3/8*": [74, 87, 103, 113, 146, 181, 290, 302, 344, 368, 380, 487], "ζ = 1/2": [70, 90, 115, 115, 139, 192, 296, 302, 344, 369, 382, 488]}, "(ζ, ζ, 0)": {"ζ = 0": [0, 0, 0, 69, 69, 144, 312, 332, 345, 369, 377, 500], "ζ = 1/6*": [59, 96, 100, 124, 138, 155, 287, 310, 351, 360, 368, 486], "ζ = 1/4": [83, 89, 120, 148, 152, 176, 286, 311, 346, 351, 361, 482], "ζ = 1/3*": [92, 103, 103, 164, 167, 177, 284, 310, 341, 344, 355, 479], "ζ = 1/2": [70, 90, 115, 115, 139, 192, 296, 302, 344, 369, 382, 488]}, "(0, 0, ζ)": {"ζ = 0": [0, 0, 0, 69, 69, 144, 312, 312, 350, 369, 369, 503], "ζ = 1/8*": [7, 7, 14, 69, 69, 144, 312, 312, 350, 369, 369, 503], "ζ = 1/4*": [14, 14, 26, 69, 69, 142, 312, 312, 350, 369, 369, 503], "ζ = 3/8*": [18, 18, 35, 68, 68, 140, 312, 312, 350, 369, 369, 503], "ζ = 1/2": [19, 19, 38, 68, 68, 139, 312, 312, 350, 369, 369, 503]}}, "density_of_states": {"bin_width_cm-1": 40, "percent_of_modes": [1, 9, 19, 14, 6, 0, 0, 16, 13, 12, 0, 0, 8]}, "mean_frequency_cm-1": 237, "mean_frequency_by_element_cm-1": {"Al": 307, "Si": 328, "As": 164, "Se": 150}, "debye_temperature_of_the_mean_frequency_K": 455, "widest_gap_cm-1": 92, "branch_groups": [{"branches": 6, "range_cm-1": [0, 192], "kinetic_energy_percent": {"Se": 41, "As": 40}}, {"branches": 2, "range_cm-1": [284, 332], "kinetic_energy_percent": {"Al": 59, "Se": 20, "Si": 13}}, {"branches": 3, "range_cm-1": [341, 386], "kinetic_energy_percent": {"Si": 54, "Al": 28, "As": 13}}, {"branches": 1, "range_cm-1": [478, 503], "kinetic_energy_percent": {"Si": 55, "Al": 41}}], "zero_point_energy_meV_per_atom": 44.1, "vibrational_free_energy_meV_per_atom": {"50 K": 44, "100 K": 40, "200 K": 25, "298 K": 0, "600 K": -116, "1000 K": -328}, "vibrational_entropy_J_per_K_mol_atoms": {"50 K": 3.1, "100 K": 9.2, "200 K": 20.0, "298 K": 28.2, "600 K": 44.5, "1000 K": 56.9}, "isochoric_heat_capacity_J_per_K_mol_atoms": {"50 K": 5.9, "100 K": 12.0, "200 K": 19.1, "298 K": 21.9, "600 K": 24.1, "1000 K": 24.6}, "isochoric_specific_heat_at_298_K_J_per_g_K": 0.418, "mean_on_site_force_constant_N_per_m": {"Al": 171, "Si": 203, "As": 161, "Se": 143}, "rms_displacement_along_one_axis_at_298_K_Å": {"Al": 0.108, "Si": 0.103, "As": 0.103, "Se": 0.107}, "rms_displacement_along_one_axis_at_0_K_Å": {"Al": 0.053, "Si": 0.051, "As": 0.044, "Se": 0.044}, "rms_displacement_by_axis_at_298_K_Å": {"Al": {"c": 0.123, "perpendicular to c": 0.1}, "Si": {"c": 0.119, "perpendicular to c": 0.094}, "As": {"c": 0.122, "perpendicular to c": 0.092}, "Se": {"c": 0.129, "perpendicular to c": 0.094}}}, "ground_state": {"method": "r²SCAN+rVV10", "program": "dft", "energy_above_hull_meV_per_atom": 90, "magnetic_order": "none"}, "notes_on_the_results": {"notes": ["The zone's boundary is listed only where a wave doubles the cell. The softest mode there has 38% of its kinetic energy on Se, 35% on As, 13% on Si and 13% on Al, and moves the atoms mostly perpendicular to c."]}, "run_times": {"this_property": ["r²SCAN+rVV10 single point, 9 runs (4 atoms, 288 k-points): 18 to 52 s each on 4 vCPUs (Intel Xeon), summing to 6.4 min.", "r²SCAN+rVV10 single point, 48 runs: from 9 s (8 atoms, 144 k-points) to 49 s (16 atoms, 72 k-points) on 16 vCPUs (Intel Xeon), summing to 17 min.", "r²SCAN DFPT permittivity and Born charges with their ground state (4 atoms, 196 k-points, further k-points of its own for the field's response): 82 s on 4 vCPUs (Intel Xeon).", "phonopy, phonon spectrum and thermal properties from given force constants (4 atoms): 2 s on 4 vCPUs (AMD EPYC).", "phonopy, phonon density of states from given force constants (4 atoms): 2 s on 4 vCPUs (AMD EPYC).", "phonopy, phonon dispersion from given force constants (4 atoms): 2 s on 4 vCPUs (AMD EPYC).", "Together these used 5.0 vCPU-hours."]}}